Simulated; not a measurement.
{"material": "amorphous SiZnO₃ on GaN", "family": "amorphous insulators on GaN and silicon carbide", "design": {"channel": "GaN", "host": "Zn", "guest": "Si", "share": 0.5, "nitrogen": 0}, "what": "one cell of amorphous SiZnO₃", "formula": "Zn25O75Si25", "method": "Quenched from the melt with the learned potential PET-MAD, which also gave the vibrations, and relaxed with its cell in r²SCAN (our DFT code). The gap with vibrations is from one snapshot, so its difference from the gap at rest is noisy. A gap is at Γ. It passes over one filled level for every 20 anions, and up to as many empty ones that are spread over fewer than ten atoms. The optical permittivity is from r²SCAN in VASP.", "check_against_measurements": {"summary": "Barriers for holes were compared with 18 photoemission values from three groups, mostly of simple oxides on GaN. A change of insulator within one group's values was 0.63 eV off, against 1.03 eV for predicting no change, but among the metal oxides alone it was hardly better than predicting no change. Barriers for electrons failed the same check (1.6 eV off, no better than no change), and oxynitrides, the interface's own dipole and the other properties are unchecked.", "properties": {"barrier for holes": {"bar": "missed, with an error in a change of 0.63 eV, where 0.5 was allowed and predicting no change gives 1.03", "least_change_taken_as_resolved": "0.65 eV"}}, "failed": {"barrier for electrons": "an error in a change of 1.63 eV, against a bar of 0.50 and 1.60 for predicting no change"}}, "known_limit": "Against 12 measured cases on GaN and SiC, ten of this method's conduction edges were within about 0.8 eV, as often high as low. MgO's was about 3 eV too low, and that of an oxide of Al and Ti 1.5 eV too high. So a change in the barrier for electrons between insulators was no better than predicting none.", "caveats": ["By our own rule, a cell is partly crystallised if its cations' strongest Bragg peak is over half a perfect crystal's. Glassy ones have 0.15 to 0.4 of it, and some lie between.", "The hybrid's gaps of these glasses can miss those of real films by about 2 eV either way. Silica's is 9.9 eV against a measured 8.9 (Afanas'ev and Stesmans, 2000), and MgO's barriers on GaN are 2.3 eV for holes and 0.1 for electrons, against a measured 1.2 and 2.8 (Supardan and colleagues, 2019)."], "quench_ps": 15.0, "partly_crystallised": false, "density_g_cm3": 3.313, "optical_permittivity_zz": 2.568, "gap_ev": {"r2scan": 3.532, "hse06": 4.817, "dielectric_dependent_pbe0": 7.013, "dielectric_dependent_pbe0_with_vibrations": 6.681}, "cations": {"Si": {"anions_around": 4.0, "median_bond_angstrom": 1.626}, "Zn": {"anions_around": 3.96, "median_bond_angstrom": 1.977}}, "largest_force_left_ev_angstrom": 0.058, "structure_from_learned_potential": {"lattice_angstrom": [[12.113, 0.0, 0.0], [0.0, 12.113, 0.0], [0.0, 0.0, 12.113]], "sites_fractional": [["O", 0.0162, 0.7302, 0.1137], ["O", 0.4283, 0.216, 0.4316], ["O", 0.6528, 0.8525, 0.4298], ["O", 0.4867, 0.7168, 0.6201], ["Si", 0.6539, 0.961, 0.7627], ["Zn", 0.8786, 0.3519, 0.4676], ["Si", 0.7223, 0.8533, 0.5471], ["Si", 0.4836, 0.7796, 0.1405], ["O", 0.4994, 0.3676, 0.0998], ["O", 0.8512, 0.8675, 0.5161], ["Zn", 0.2733, 0.5782, 0.8367], ["Zn", 0.551, 0.811, 0.8914], ["Zn", 0.422, 0.1589, 0.2803], ["O", 0.8472, 0.6737, 0.3996], ["O", 0.6306, 0.6379, 0.3581], ["O", 0.9884, 0.1221, 0.4948], ["O", 0.2061, 0.9018, 0.2314], ["Si", 0.2641, 0.4931, 0.0592], ["Si", 0.0951, 0.6312, 0.1705], ["Si", 0.3666, 0.6966, 0.6745], ["O", 0.8385, 0.3562, 0.8557], ["Zn", 0.6497, 0.0505, 0.159], ["Si", 0.6909, 0.5974, 0.8997], ["Si", 0.0401, 0.8447, 0.0447], ["O", 0.5467, 0.1712, 0.1775], ["Si", 0.2619, 0.789, 0.2764], ["Zn", 0.5013, 0.5521, 0.0101], ["Si", 0.688, 0.1086, 0.9455], ["O", 0.5582, 0.8594, 0.2218], ["O", 0.9184, 0.3175, 0.3217], ["O", 0.1913, 0.4963, 0.5432], ["O", 0.3517, 0.5335, 0.9618], ["O", 0.0606, 0.0846, 0.9282], ["Si", 0.0715, 0.1831, 0.8393], ["O", 0.3488, 0.5601, 0.6821], ["Zn", 0.3792, 0.9965, 0.7216], ["O", 0.6818, 0.9504, 0.6318], ["O", 0.3372, 0.28, 0.2134], ["Si", 0.4118, 0.3891, 0.2064], ["Zn", 0.8526, 0.66, 0.6704], ["O", 0.7993, 0.1074, 0.0144], ["O", 0.5526, 0.668, 0.1126], ["O", 0.1573, 0.9263, 0.5245], ["Si", 0.2696, 0.8613, 0.5212], ["Si", 0.924, 0.7653, 0.4602], ["Zn", 0.0887, 0.5924, 0.5982], ["Zn", 0.0025, 0.1942, 0.3369], ["O", 0.4523, 0.8392, 0.0197], ["Zn", 0.196, 0.0169, 0.9777], ["O", 0.6302, 0.2341, 0.9793], ["O", 0.9395, 0.6992, 0.8056], ["O", 0.2021, 0.1942, 0.8079], ["O", 0.3097, 0.0615, 0.3306], ["O", 0.3602, 0.1464, 0.6622], ["O", 0.716, 0.7324, 0.6063], ["O", 0.0362, 0.2953, 0.9014], ["O", 0.0928, 0.0752, 0.3034], ["O", 0.5951, 0.3382, 0.4813], ["Zn", 0.6113, 0.6377, 0.702], ["O", 0.0268, 0.5349, 0.2215], ["Zn", 0.7361, 0.3617, 0.9841], ["Si", 0.5182, 0.238, 0.0635], ["Zn", 0.4476, 0.0263, 0.9535], ["O", 0.7053, 0.8606, 0.8357], ["O", 0.761, 0.6756, 0.983], ["O", 0.5214, 0.947, 0.7893], ["O", 0.8838, 0.3725, 0.058], ["Si", 0.4694, 0.342, 0.4407], ["O", 0.3037, 0.8064, 0.4019], ["O", 0.7184, 0.9953, 0.2803], ["O", 0.1347, 0.6022, 0.777], ["O", 0.7449, 0.5785, 0.7803], ["O", 0.1687, 0.2029, 0.59], ["O", 0.1726, 0.6918, 0.263], ["Zn", 0.5614, 0.6616, 0.4904], ["O", 0.3554, 0.7308, 0.8044], ["O", 0.368, 0.7569, 0.2011], ["O", 0.4151, 0.1835, 0.9998], ["Zn", 0.0438, 0.9798, 0.4367], ["Si", 0.0062, 0.584, 0.8079], ["O", 0.9505, 0.8738, 0.9492], ["O", 0.7639, 0.7937, 0.2289], ["Si", 0.6765, 0.4296, 0.533], ["O", 0.9893, 0.5077, 0.9172], ["O", 0.9789, 0.3186, 0.5867], ["O", 0.7814, 0.546, 0.229], ["O", 0.1762, 0.5935, 0.0682], ["Zn", 0.3042, 0.822, 0.924], ["Si", 0.6738, 0.8709, 0.2952], ["Si", 0.2076, 0.035, 0.2461], ["O", 0.2139, 0.3754, 0.0331], ["Zn", 0.7185, 0.6617, 0.1377], ["Si", 0.7536, 0.5883, 0.353], ["Si", 0.258, 0.2264, 0.6897], ["Si", 0.2995, 0.4571, 0.6034], ["O", 0.9996, 0.942, 0.1324], ["O", 0.1658, 0.8545, 0.9996], ["O", 0.983, 0.7026, 0.5614], ["Zn", 0.8773, 0.3825, 0.705], ["Si", 0.0324, 0.1971, 0.5963], ["O", 0.7659, 0.3595, 0.599], ["O", 0.2255, 0.088, 0.1216], ["Zn", 0.2662, 0.2366, 0.0728], ["O", 0.394, 0.4198, 0.5176], ["O", 0.5692, 0.6551, 0.8679], ["O", 0.6475, 0.4899, 0.9688], ["O", 0.7611, 0.4791, 0.4348], ["O", 0.2862, 0.3574, 0.6935], ["Si", 0.9427, 0.3831, 0.9375], ["Zn", 0.9101, 0.4346, 0.2077], ["O", 0.3664, 0.9461, 0.5659], ["O", 0.6928, 0.0817, 0.8142], ["O", 0.4757, 0.4044, 0.3207], ["Zn", 0.3451, 0.0938, 0.4987], ["O", 0.3178, 0.9798, 0.8772], ["O", 0.0052, 0.158, 0.7247], ["Zn", 0.9147, 0.8486, 0.2312], ["Zn", 0.8379, 0.7855, 0.8908], ["Zn", 0.9309, 0.0286, 0.0061], ["O", 0.2687, 0.7529, 0.6043], ["O", 0.344, 0.4972, 0.1699], ["O", 0.6054, 0.5277, 0.5845], ["O", 0.9572, 0.5231, 0.6953], ["O", 0.9925, 0.836, 0.3691], ["O", 0.6007, 0.0246, 0.0054]]}, "structure_after_r2scan": {"lattice_angstrom": [[12.279, 0.109, 0.153], [0.109, 12.135, -0.073], [0.153, -0.073, 11.9]], "sites_fractional": [["O", 0.0171, 0.7318, 0.1131], ["O", 0.4374, 0.212, 0.4315], ["O", 0.6504, 0.8495, 0.4295], ["O", 0.4826, 0.7143, 0.6188], ["Si", 0.653, 0.9622, 0.763], ["Zn", 0.8784, 0.3474, 0.4668], ["Si", 0.7194, 0.85, 0.5459], ["Si", 0.4827, 0.7796, 0.141], ["O", 0.4967, 0.3707, 0.0984], ["O", 0.8474, 0.8633, 0.5162], ["Zn", 0.2679, 0.5804, 0.8436], ["Zn", 0.5546, 0.8119, 0.8935], ["Zn", 0.4278, 0.1574, 0.2774], ["O", 0.8452, 0.6753, 0.3932], ["O", 0.6324, 0.6372, 0.3535], ["O", 0.9908, 0.1205, 0.4959], ["O", 0.212, 0.9027, 0.23], ["Si", 0.2658, 0.4915, 0.0617], ["Si", 0.0948, 0.6338, 0.1714], ["Si", 0.3645, 0.6941, 0.6772], ["O", 0.8407, 0.3546, 0.8552], ["Zn", 0.6655, 0.0623, 0.1573], ["Si", 0.6922, 0.5968, 0.895], ["Si", 0.0382, 0.8469, 0.0447], ["O", 0.5532, 0.177, 0.1765], ["Si", 0.2617, 0.7879, 0.2761], ["Zn", 0.5006, 0.552, 0.0062], ["Si", 0.6862, 0.109, 0.945], ["O", 0.5533, 0.8566, 0.2257], ["O", 0.9252, 0.3164, 0.319], ["O", 0.1979, 0.4967, 0.539], ["O", 0.3536, 0.5304, 0.9623], ["O", 0.0562, 0.0895, 0.9352], ["Si", 0.0701, 0.1848, 0.8429], ["O", 0.3461, 0.5586, 0.6844], ["Zn", 0.3784, 0.9984, 0.7235], ["O", 0.6782, 0.9503, 0.6295], ["O", 0.3399, 0.2794, 0.2164], ["Si", 0.4095, 0.3897, 0.2094], ["Zn", 0.8517, 0.6597, 0.669], ["O", 0.7915, 0.1038, 0.0224], ["O", 0.5519, 0.6679, 0.1091], ["O", 0.1533, 0.9212, 0.5285], ["Si", 0.2669, 0.8592, 0.5254], ["Si", 0.9222, 0.7629, 0.4567], ["Zn", 0.0849, 0.5842, 0.5909], ["Zn", 0.0107, 0.195, 0.3394], ["O", 0.4531, 0.8427, 0.021], ["Zn", 0.1919, 0.019, 0.9761], ["O", 0.632, 0.2368, 0.9753], ["O", 0.9361, 0.6996, 0.8042], ["O", 0.1996, 0.1903, 0.8103], ["O", 0.3166, 0.0611, 0.329], ["O", 0.3592, 0.1479, 0.661], ["O", 0.7137, 0.7311, 0.6076], ["O", 0.038, 0.3009, 0.9026], ["O", 0.1015, 0.0754, 0.3059], ["O", 0.6011, 0.3367, 0.4747], ["Zn", 0.6098, 0.6365, 0.6982], ["O", 0.0265, 0.5401, 0.2257], ["Zn", 0.7355, 0.363, 0.9843], ["Si", 0.5203, 0.2411, 0.0618], ["Zn", 0.4488, 0.0267, 0.956], ["O", 0.7043, 0.8624, 0.8363], ["O", 0.7589, 0.6762, 0.9784], ["O", 0.5219, 0.9518, 0.792], ["O", 0.8804, 0.3718, 0.0604], ["Si", 0.475, 0.338, 0.4419], ["O", 0.3021, 0.8038, 0.4031], ["O", 0.7105, 0.996, 0.284], ["O", 0.1327, 0.6025, 0.7833], ["O", 0.747, 0.5731, 0.7731], ["O", 0.1676, 0.2022, 0.5906], ["O", 0.1712, 0.6949, 0.2628], ["Zn", 0.5575, 0.6601, 0.4863], ["O", 0.3542, 0.7273, 0.8102], ["O", 0.3671, 0.7519, 0.1987], ["O", 0.4203, 0.1853, 0.999], ["Zn", 0.0481, 0.9765, 0.4345], ["Si", 0.0053, 0.5854, 0.8093], ["O", 0.9489, 0.8758, 0.9499], ["O", 0.76, 0.7967, 0.2216], ["Si", 0.6774, 0.4287, 0.5289], ["O", 0.9806, 0.5109, 0.9198], ["O", 0.9796, 0.3181, 0.5858], ["O", 0.7844, 0.5461, 0.2229], ["O", 0.1765, 0.5919, 0.0673], ["Zn", 0.3058, 0.8257, 0.9282], ["Si", 0.6683, 0.8719, 0.293], ["Si", 0.2158, 0.0355, 0.2459], ["O", 0.2176, 0.3744, 0.035], ["Zn", 0.7145, 0.6608, 0.1356], ["Si", 0.7549, 0.5884, 0.3495], ["Si", 0.2549, 0.2261, 0.6901], ["Si", 0.2996, 0.4552, 0.6062], ["O", 0.9956, 0.9436, 0.1364], ["O", 0.1623, 0.8576, 0.9971], ["O", 0.9797, 0.6957, 0.5552], ["Zn", 0.8756, 0.3883, 0.703], ["Si", 0.0333, 0.1967, 0.5978], ["O", 0.7658, 0.3604, 0.5974], ["O", 0.2324, 0.0883, 0.1199], ["Zn", 0.272, 0.2362, 0.073], ["O", 0.3992, 0.4112, 0.5265], ["O", 0.5722, 0.6562, 0.8638], ["O", 0.6483, 0.4916, 0.9664], ["O", 0.7633, 0.4803, 0.432], ["O", 0.2772, 0.3575, 0.6971], ["Si", 0.9402, 0.3854, 0.938], ["Zn", 0.915, 0.4375, 0.2075], ["O", 0.3611, 0.9446, 0.5676], ["O", 0.6962, 0.0817, 0.8119], ["O", 0.4746, 0.4045, 0.3227], ["Zn", 0.3521, 0.0915, 0.4971], ["O", 0.3195, 0.9815, 0.8805], ["O", 0.0051, 0.1588, 0.7283], ["Zn", 0.908, 0.8471, 0.2311], ["Zn", 0.8366, 0.7896, 0.8934], ["Zn", 0.9278, 0.0308, 0.0111], ["O", 0.2681, 0.7529, 0.61], ["O", 0.3384, 0.4966, 0.1764], ["O", 0.6023, 0.5261, 0.5805], ["O", 0.9629, 0.5219, 0.6943], ["O", 0.9905, 0.8353, 0.3661], ["O", 0.6002, 0.027, 0.0057]]}, "run_times": ["r²SCAN and HSE06 on the channel's crystal in our DFT code (4 atoms): 11 s on 16 vCPUs (Intel Xeon).", "melt, quench and vibrations of the glass with PET-MAD, 6 runs (125 atoms): 3,108 to 3,259 s each on 4 vCPUs (AMD EPYC).", "r²SCAN relaxation of the glass in our DFT code, 6 runs (125 atoms): 172 to 608 s each on 16 vCPUs (AMD EPYC, Intel Xeon).", "levels of the glass in our DFT code, once with HSE06 and twice with dielectric-dependent PBE0, 6 runs (125 atoms): 510 to 662 s each on 16 vCPUs (AMD EPYC, Intel Xeon).", "melt and quench of the insulator on the channel with PET-MAD, 10 runs (307 atoms): 1,429 to 1,799 s each on 16 vCPUs (AMD EPYC).", "r²SCAN relaxation of the stack in our DFT code, 10 runs (397 atoms): 340 to 1,220 s each on 16 vCPUs (Intel Xeon)."]}